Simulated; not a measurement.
{"formula": "Ra2CrF6", "space_group": "Cmce", "property": "refractive index and optical absorption", "method": {"name": "r²SCAN+U by independent particles, moved to HSE06's gap, without excitons, local fields, phonons or spin–orbit coupling", "program": "dft", "known_error": "We have no test on magnets, and in our tests on 54 other crystals with direct gaps over 1.2 eV, it missed the refractive index measured below the gap by 3% on average."}, "notes": ["In a magnet one shift for all transitions is crude, and those within an ion's own shell, which colour many such crystals, are missing.", "The onsets share the error of HSE06's gap. In our tests on 44 magnetic insulators of 3d metals, HSE06 missed the measured gap, mostly an edge of absorption, by 0.7 eV on average, and was usually too wide.", "Coordinates of k are in the reciprocal axes of the conventional cell.", "The remaining notes are on the crystal's structure and ground state.", "Nearly all the compounds of Ra from which the hull is built are copies of like elements' compounds, so a missing competing phase is likelier than usual.", "In our tests on five chlorides and bromides, the gap in r²SCAN with a U was up to 1.5 eV too narrow. We have tested no fluoride, whose gap may be several eV too narrow.", "r²SCAN+U can choose the wrong magnetic order, or give one to a crystal that really has none."], "caution": "Some of these results are doubtful; see the notes after them.", "structure": {"cell": {"a": 16.341, "b": 6.031, "c": 6.111}, "sites": [["Ra", "8d", 0.3492, 0, 0], ["Cr", "4a", 0, 0, 0], ["F", "8d", 0.1199, 0, 0], ["F", "8e", 0.25, 0.2482, 0.25], ["F", "8f", 0, 0.2132, 0.6613]], "relaxed_in": "r²SCAN+U (U = 1 eV on Cr)", "starting_structure": "a guess, made by putting other elements into another crystal's structure, with its cell estimated from like compounds, by learned potentials and a fit to DFT's volumes"}, "values": {"refractive_index_at_long_wavelengths": 1.61, "electronic_permittivity": 2.59, "refractive_index_at_589_nm": 1.63, "refractive_index_at_589_nm_by_polarisation": {"along a": 1.6, "along b": 1.64, "along c": 1.64}, "birefringence_at_long_wavelengths": 0.025, "birefringence_at_589_nm": 0.038, "abbe_number": 41, "onset_of_direct_absorption_at_1_per_μm_eV": 3.85, "onset_above_band_gap_eV": 0.1, "onset_of_direct_absorption_at_10_per_μm_eV": 3.89, "direct_absorption_at_589_nm_per_μm": 0, "efficiency_of_an_ideal_solar_cell_0.5_μm_thick_by_direct_absorption_percent": 0.2}, "ground_state": {"method": "r²SCAN+U", "program": "dft", "energy_above_hull_meV_per_atom": 23, "magnetic_order": "ferromagnetic", "kind_of_order_is_decided_in_this_method": false}, "notes_on_the_results": {"notes": ["Every transition is moved up by 1.23 eV, which makes the least direct gap 3.85 eV, as in HSE06. The band gap in HSE06 is 3.74 eV, and without a phonon or the flip of a spin nothing is absorbed between the two.", "The transition across r²SCAN+U's least direct gap, at a point near k = (1, 0, 0.23), is weak: its Kane energy 2|p|²/m is 0.22 eV, as a mean over polarisations (0.00 along a, 0.00 along b and 0.67 along c). No transition at that point up to 3.0 eV higher has a mean Kane energy of 1 eV. But absorption is strong just above that gap, so the transition across the least direct gap doesn't describe the edge.", "Some polarisation reaches 1 per μm at 3.85 eV, but from 4.46 to 4.81 eV none does, and only at 6.81 eV do they all. By axis, it is first reached at 6.81 eV along a, 3.85 eV along b and 3.85 eV along c. In between, the strongest absorption falls back to 0.49 per μm, at 4.51 eV.", "Up to 11 eV, the mean ε₂, smoothed by 0.1 eV, has a peak of 0.91 at 4.0 eV.", "A weaker band lies below the main absorption, and the onset at 1 per μm may be either's.", "The remaining notes are on the crystal's structure and ground state.", "The lowest calculated mixture of competing phases rests on the fitted energy of Cr, with which that metal's compounds are usually off by 0.1 eV for each of its atoms, and seldom by over 0.3. Alloys and other metal-rich compounds of Cr are left out in r²SCAN+U, and one of them might lower the mixture.", "The magnetic order is undecided, since the lowest states are too close to rank with confidence."]}, "run_times": {"this_property": ["HSE06 single point with band energies (18 atoms, 3×3×3 k-mesh, bands at 8 k-points, spin-polarised): 68 s on 32 vCPUs (Intel Xeon).", "r²SCAN+U single point with independent-particle optics, 2 runs (18 atoms, 144 k-points, spin-polarised): 58 s (1 k-point for the optics, 61 empty bands) and 13 min (92 empty bands, k·p interpolation between the k-points) on 16 vCPUs (Intel Xeon).", "Together these used 4.4 vCPU-hours."]}}